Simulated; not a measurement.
{"formula": "Y5Ru2Ga", "space_group": "I4/mcm", "property": "Bader charges", "method": {"name": "r²SCAN, with Bader's analysis of the density", "program": "our DFT code", "known_error": "In our tests on over 100 crystals, our DFT code's and VASP's mean charges of an element differed by 0.01 e in the median, and by about 0.3 e at most, in perchlorates, where our DFT code's match a calculation with all the electrons."}, "notes": ["A Bader charge is not an oxidation state: in a salt it's usually smaller, and in an alloy it also counts how the atoms share the space.", "Our own script averages the atoms' charges, and gives any maximum of the density on a bond between two like atoms of a non-metal or metalloid to those atoms.", "Electrons between the atoms, as in an electride, count as an atom's unless the density has a maximum there."], "caution": "The crystal's structure or ground state is in some doubt; see the notes after the results.", "values": {"mean_charges_e": {"Y": 1.37, "Ru": -2.31, "Ga": -2.21}, "mean_basin_volumes_Å3": {"Y": 18.7, "Ru": 31.4, "Ga": 38.7}}, "structure": {"cell": {"a": 7.612, "c": 13.48}, "sites": [["Y", "4c", 0, 0, 0], ["Y", "16l", 0.1644, 0.6644, 0.1369], ["Ru", "8h", 0.3637, 0.8637, 0], ["Ga", "4a", 0, 0, 0.25]], "relaxed_in": "r²SCAN", "starting_structure": "a calculated one from the Alexandria database"}, "ground_state": {"method": "r²SCAN", "program": "our DFT code", "energy_above_hull_meV_per_atom": 29, "magnetic_order": "ferromagnetic", "kind_of_order_is_decided_in_this_method": false}, "notes_on_the_results": {"notes": ["The remaining notes are on the crystal's structure and ground state.", "DFT often gives a metal weak moments that the real one lacks, so this one's may not be real."]}, "run_times": {"this_property": ["Our DFT code, r²SCAN single point with Bader charges (16 atoms, 245 k-points, spin-polarised): 67 s on 16 vCPUs (AMD EPYC)."]}}